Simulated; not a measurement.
{"formula": "KCuF3", "space_group": "I4/mcm", "property": "relaxed structure and ground state", "method": {"name": "MS2", "program": "VASP 6.6.1", "in_general": "The crystal is relaxed with density functional theory in VASP, a plane-wave PAW code, using MS2, a meta-GGA functional, with spin. DFT starts from a learned potential's guess (PET-MAD or PET-OMat) where that lies near the starting structure, and from the starting structure too where the guess goes far. A few collinear magnetic orders are tried wherever a moment survives, and the relaxation keeps the starting symmetry unless such an order lowers it. All this is at 0 K, for perfectly ordered crystals, without zero-point energy, spin–orbit coupling, a Hubbard U or long-range dispersion forces. VASP gives the energies, forces and stresses, and our own optimiser moves the atoms and the cell, with the stress corrected for the finite cutoff. In our tests, runs on one structure settled in states up to 0.17 eV per atom apart, and volumes were up to 8% too small."}, "values": {"volume_Å3_per_atom": 13.54, "density_g_per_cm3": 3.91, "formation_energy_eV_per_atom": -2.141, "band_gap_eV": 1.61, "least_direct_gap_eV": 1.68, "magnetic_order": "antiferromagnetic", "net_spin_moment_μB_per_formula_unit": 0.0, "largest_atomic_spin_moment_μB": 0.74}, "structure": {"cell": {"a": 5.885, "c": 7.82}, "sites": [["K", "4a", 0, 0, 0.25], ["Cu", "4d", 0, 0.5, 0], ["F", "4b", 0, 0.5, 0.25], ["F", "8h", 0.2267, 0.7267, 0]], "relaxed_in": "MS2", "starting_structure": "a measured one from the Crystallography Open Database", "before_relaxation": {"space_group": "I4/mcm", "cell": {"a": 5.86, "c": 7.853}, "sites": [["K", "4a", 0, 0, 0.25], ["Cu", "4d", 0, 0.5, 0], ["F", "4b", 0, 0.5, 0.25], ["F", "8h", 0.223, 0.723, 0]]}}, "measured": ["Measured at an unlisted temperature: a = 5.860 Å and c = 7.853 Å (Physics and Chemistry of Minerals 23, 141, 1996; COD 9006349). The relaxed volume is 0.4% larger. In the measured cell, the relaxed fractional coordinates put every atom within 0.04 Å of its measured place."], "notes_on_the_results": {"notes": ["Relaxed KCuF₃: space group I4/mcm, 10 atoms in the primitive cell, 13.54 Å³ per atom, 3.91 g/cm³", "Neighbours: K has 12 F (8 at 2.86 and 4 at 2.94 Å) [KF₁₂ cuboctahedron]. Cu has 6 F (2 at 1.89, 2 at 1.96 and 2 at 2.28 Å) [CuF₆ octahedron, uneven bonds]. F1 has 2 Cu at 1.96 Å (180° apart) and 4 K at 2.94 Å. F2 has 2 Cu at 1.89 and 2.28 Å (180° apart) and 4 K at 2.86 Å. The shortest K–Cu distance is 3.53 Å, K–K 3.91 Å and Cu–Cu 3.91 Å.", "Formation energy: −2.141 eV per atom, from bcc K (space group Im-3m), fcc Cu (space group Fm-3m) and F₂ molecules.", "Magnetism: antiferromagnetic, with no net moment. Spins are opposed in all of the Cu–Cu pairs at 3.91 Å and in none at 4.16 Å. The spins form alternating (001) layers, 3.9 Å apart. The pairs that F bridges at over 140° are Cu–F–Cu at 3.91 Å (180°), all opposed; and Cu–F–Cu at 4.16 Å (180°), all parallel. The moments within atomic spheres, whose radii are about 0.4 of each atom's shortest bond and so grow with it, are Cu ±0.74, F2 ±0.05 μB.", "This is the lowest state found from eight collinear starts. On the structure relaxed from parallel spins, rougher runs with fewer k-points give the states these energies in meV per Cu, by the share of Cu–Cu pairs that are opposed: this order (all at 3.94 Å and none at 4.14 Å), −50; all at 3.94 Å and half at 4.14 Å, −39; all at 3.94 Å and all at 4.14 Å, −29; half at 3.94 Å and half at 4.14 Å, −19.1; parallel, 0. With each relaxed and with the full k-points, this state lies 52 meV per Cu below parallel spins. The list leaves out further states, from +0.1 up.", "Band gap (MS2): 1.61 eV, indirect. The least direct gap is 1.68 eV. That is in the zone of the magnetic cell, which is twice as large as the crystal's primitive cell and folds its bands."]}, "run_times": {"this_calculation": ["VASP, MS2 single point, 9 runs (light settings): from 59 s (10 atoms, 75 k-points) to 8.6 min (20 atoms, 32 k-points, spin-polarised) on 4 vCPUs, summing to 46 min.", "VASP, MS2 single point, 4 runs (spin-polarised): from 3.5 min (10 atoms, 144 k-points) to 8.4 min (20 atoms, 72 k-points) on 16 vCPUs (AMD EPYC), summing to 21 min.", "The learned potential PET-OMat, finite-difference Hessian to precondition DFT's relaxation, 2 runs: 12 s (10 atoms) and 12 s (20 atoms) on 4 vCPUs.", "VASP, MS2 relaxation, 2 runs (spin-polarised): 15 min (10 atoms, 75 k-points, 5 steps) and 22 min (20 atoms, 36 k-points, 4 steps) on 16 vCPUs (AMD EPYC).", "VASP, MS2 single point with band energies (20 atoms, 72 k-points, bands at 90 k-points, spin-polarised): 29 min on 16 vCPUs (AMD EPYC).", "Together these used 26 vCPU-hours."]}}